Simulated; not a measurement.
{"formula": "La2TiPt3Ga4", "space_group": "P-4m2", "property": "plasma frequency and Fermi velocity", "method": {"name": "r²SCAN", "program": "The DFT code and BoltzTraP2 26.3.1", "known_error": "In our tests on 28 metals, its plasma frequencies missed the measured ones by 13% in the median and were mostly too high, most of all in the magnets Fe and FeSn, at 1.7 and 2.6 times the measured."}, "notes": ["BoltzTraP2 interpolated the bands from 105 irreducible k-points. The sums over the Fermi surface are at 300 K, without spin–orbit coupling. The plasma frequency is Drude's, unscreened. All electrons are taken to have one mean free path λ, which isn't calculated. Correlations that make electrons heavier are left out."], "structure": {"cell": {"a": 4.24, "c": 11.002}, "sites": [["La", "2g", 0, 0.5, 0.2538], ["Ti", "1a", 0, 0, 0], ["Pt", "1b", 0.5, 0.5, 0], ["Pt", "2g", 0, 0.5, 0.6288], ["Ga", "1c", 0.5, 0.5, 0.5], ["Ga", "1d", 0, 0, 0.5], ["Ga", "2g", 0, 0.5, 0.8591]], "relaxed_in": "r²SCAN", "starting_structure": "a calculated one from the Alexandria database"}, "values": {"plasma_frequency_eV": 3.89, "rms_fermi_velocity_1e5_m_per_s": 4.29, "resistivity_times_mean_free_path_1e-16_ohm_m2": 15.0, "lowest_plasma_frequency_eV": 2.96, "highest_plasma_frequency_eV": 4.27, "resistivity_times_mean_free_path_along_best_axis_1e-16_ohm_m2": 13.1, "resistivity_times_mean_free_path_along_worst_axis_1e-16_ohm_m2": 21.1}, "ground_state": {"method": "r²SCAN", "program": "dft", "energy_above_hull_meV_per_atom": 60, "magnetic_order": "none"}, "notes_on_the_results": {"notes": ["The plasma frequency is 4.27 eV in the ab plane and 2.96 along c, with a root mean square of 3.89. On their own k-mesh, these sums have 0.62 states per eV and atom at the Fermi level.", "The resistivity times λ is 13.1 × 10⁻¹⁶ Ω m² in the ab plane and 21.1 along c, with a harmonic mean of 15.0."]}, "run_times": {"this_property": ["r²SCAN single point with band energies (10 atoms, 256 k-points, bands at 50 k-points): 29 s on 4 vCPUs (AMD EPYC).", "r²SCAN single point with band energies, 2 runs (10 atoms, 256 k-points): 15 s (bands at 105 k-points) and 32 s (bands at 320 k-points) on 16 vCPUs (AMD EPYC).", "BoltzTraP2, band interpolation and Boltzmann transport, 2 runs (10 atoms, 9 bands): 6 s (50 irreducible k-points) and 7 s (105 irreducible k-points) on 4 vCPUs (AMD EPYC).", "Together these used 15 vCPU-minutes."]}}